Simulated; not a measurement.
{"formula": "La4SnSbN", "space_group": "Cmcm", "property": "a calculation that gave no result", "of": {"calculation": "a search for hops in a learned potential", "settings": {"ion": "N", "by": "vacancy"}}, "method": {"name": "a search for hops in a learned potential, for the crystal as relaxed in r²SCAN+rVV10", "program": "UPET 0.3.1, and the DFT code"}, "notes": ["The remaining notes are on the crystal's structure and ground state.", "r²SCAN+rVV10 can give a metal moments that are too large, or that the real one lacks, and can choose the wrong order."], "structure": {"cell": {"a": 6.884, "b": 17.501, "c": 6.898}, "sites": [["La", "4c", 0, 0.0758, 0.25], ["La", "4c", 0, 0.4176, 0.25], ["La", "8d", 0.25, 0.25, 0], ["Sn", "4c", 0, 0.6094, 0.25], ["Sb", "4c", 0, 0.8889, 0.25], ["N", "4c", 0, 0.2756, 0.25]], "relaxed_in": "r²SCAN+rVV10", "starting_structure": "a calculated one from the Alexandria database"}, "ground_state": {"method": "r²SCAN+rVV10", "program": "dft", "energy_above_hull_meV_per_atom": 68, "magnetic_order": "ferromagnetic"}, "notes_on_the_results": {"notes": ["No barrier is given for N by vacancies, since the search in the learned potential failed to reach the saddle of a hop that may decide the barrier. So DFT had no sound path to calculate. The search ran in the learned potential PET-OMat, in a supercell of 56 atoms that repeats every 9.7 Å, with the crystal's lattice held. The vacancy and its saddles were then relaxed again in a cell of 280 atoms (20.0 Å), whose energies are given. The vacancy can rest in several forms. The lowest turned up only along one of the paths, and is spread out, with 4 N atoms off their sites in place of 5, whose sites span 12.34 Å. Another, which is 0.41 eV lower, is split, with one N between two empty sites that lie 9.40 Å apart (that N has 5 La at 2.30 to 2.51 Å). Another, which is 0.86 eV lower, is on a single site. Those heights are against the first, which is the lowest in the cell of 56 atoms, but not in a larger one. Energies are counted from the vacancy's lowest form. The vacancy's lowest hops are one from the plain vacancy to the split vacancy, of 1.14 Å along b, with its saddle at 0.74 eV in the smaller cell; one from the split vacancy to the split vacancy, in which the vacancy only turns in place, 2 atoms moving by 1.14 and 1.14 Å, at 0.74 eV; one from the split vacancy to the split vacancy, in which 3 atoms move, but not in step, by 6.88, 1.14 and 1.14 Å, at 2.25 eV; one from the plain vacancy to the plain vacancy, of 6.90 Å along c, at 2.50 eV in the smaller cell; one from the plain vacancy to the split vacancy, in which 2 atoms move, but not in step, by 4.95 and 1.14 Å, at 2.60 eV (2.12 in the smaller cell). A saddle that is given only for the smaller cell couldn't be followed into the larger. Of 18 candidate hops, 15 were followed to a saddle, and 6 of those proved to be several hops in a row. As the potential relaxes them, without DFT, the hops that it followed to a saddle cross the crystal along a at 2.25 eV, which is at best an upper limit. That figure doesn't count as a value. Halfway along, and roughly relaxed by the potential in the smaller cell, one hop whose saddle wasn't reached lies at 1.62 eV. The search broke down there, so that is no result. Every barrier, place, length and energy here, but the perfect crystal's, comes from structures that the learned potential relaxed and DFT didn't. Fixed settings of the search for hops, unless a run says otherwise: BFGS relaxes the defect's forms to 0.015 eV/Å or for 150 steps, whichever comes first. Each hop is first relaxed halfway along, in up to 5 of the roomiest ways past the atoms in between. Only hops that may bear on a barrier, and a few more, get a band, by one of those ways. Another way gets one only if its middle lies below that band's top, so a lower way can be missed. A band starts with 5 to 9 images between its ends, and has springs of 1 eV/Å² and the improved tangent. FIRE moves it to 0.3 eV/Å or for 25 steps, and then, with its top image climbing and looser limits for the others, to 0.04 eV/Å or for 80 steps. A band that passes a resting place is split there. A top image that hasn't settled is then moved on its own, by BFGS. A hop is given up if its ends relax to other places, if over 0.12 eV/Å is left on its top image, or if an atom jumps over 2.2 Å between images. In a larger cell BFGS relaxes each form and saddle to 0.01 eV/Å or for 110 steps, with a saddle kept from moving along its unstable mode, or along its band if none is found. It counts as lost there if its fastest atom's distance to one of its 4 nearest neighbours changes by over 0.3 Å. Any band still running 120 minutes into the search is stopped, and so is any relaxation at 180 minutes. Fixed settings of the denser bands in PET-OMat: up to 12 hops that still have no saddle, and may decide the easiest path or the barrier that was asked for, get such bands from two starts, and keep the lower. Those have 7 to 35 images between their ends, whatever number the run has set, and springs of 5 eV/Å². FIRE moves them whole for up to 250 steps, and only then do their top images climb, by BFGS. They are given up 220 minutes into the search, and in this potential the search's other two limits on time are 180 minutes longer than usual. Within one search, any second potential only recalculates the energies, with no atom moved, and its figures aren't given here."]}, "run_times": {"this_calculation": ["The learned potential PET-OMat, relaxations and nudged elastic bands for a vacancy's hops, then single points of the smaller cell in MACE-MPA-0 (55 atoms, at least 15 paths, minima and saddles relaxed again with 279 atoms): 2.3 h on 16 vCPUs (Intel Xeon)."]}}